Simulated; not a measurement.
{"formula": "RbSc(SeO3)2", "space_group": "P6_3mc", "property": "relaxed structure and ground state", "method": {"name": "rev-vdW-DF2", "program": "VASP 6.6.1", "in_general": "The crystal is relaxed with density functional theory in VASP, a plane-wave PAW code, using rev-vdW-DF2, a nonlocal van der Waals functional, with spin. DFT starts from a learned potential's guess (PET-MAD or PET-OMat) where that lies near the starting structure, and from the starting structure too where the guess goes far. A few collinear magnetic orders are tried wherever a moment survives, and the relaxation keeps the starting symmetry unless such an order lowers it. All this is at 0 K, for perfectly ordered crystals, without zero-point energy, spin–orbit coupling or a Hubbard U. VASP gives the energies, forces and stresses, and our own optimiser moves the atoms and the cell, with the stress corrected for the finite cutoff."}, "structure": {"cell": {"a": 5.659, "c": 11.935}, "sites": [["Rb", "2b", "1/3", "2/3", 0], ["Sc", "2b", "1/3", "2/3", 0.3132], ["Se", "2a", 0, 0, 0.3484], ["Se", "2b", "1/3", "2/3", 0.6511], ["O", "6c", 0.1569, 0.8431, 0.416], ["O", "6c", 0.4915, 0.5085, 0.7134]], "relaxed_in": "rev-vdW-DF2", "starting_structure": "a measured one from the Crystallography Open Database", "before_relaxation": {"space_group": "P6_3mc", "cell": {"a": 5.593, "c": 12.233}, "sites": [["Rb", "2b", "1/3", "2/3", 0], ["Sc", "2b", "1/3", "2/3", 0.31], ["Se", "2a", 0, 0, 0.346], ["Se", "2b", "1/3", "2/3", 0.6551], ["O", "6c", 0.1559, 0.8441, 0.4097], ["O", "6c", 0.4894, 0.5106, 0.7129]]}}, "values": {"volume_Å3_per_atom": 16.55, "density_g_per_cm3": 3.86, "formation_energy_eV_per_atom": -1.85, "band_gap_eV": 4.13, "least_direct_gap_eV": 4.14, "magnetic_order": "none"}, "measured": ["Measured at 298 K: a = 5.593 Å and c = 12.233 Å (Song and Ok, Inorganic Chemistry, 2015; COD 4342920). The relaxed volume is 0.1% smaller. In the measured cell, the relaxed fractional coordinates put every atom within 0.08 Å of its measured place. One Se atom's 3 nearest O in the measured crystal lie at a mean of 1.67 Å, and in the relaxed one the same atoms lie at a mean of 1.72 Å. Either the calculation or the measurement may be at fault, since published coordinates are often much less sure than the cell."], "notes_on_the_results": {"notes": ["Relaxed RbSc(SeO₃)₂: space group P6_3mc, 20 atoms in the primitive cell, 16.55 Å³ per atom, 3.86 g/cm³", "Neighbours: Rb has 9 O (6 at 3.00 and 3 at 3.07 Å) [3 more O at 3.76 Å]. Sc has 6 O (3 at 2.09 and 3 at 2.12 Å) [ScO₆ octahedron]. Se1 has 3 O at 1.74 Å [SeO₃ trigonal pyramid]. Se2 has 3 O at 1.72 Å [SeO₃ trigonal pyramid]. O1 has 1 Se at 1.74 Å, 1 Sc at 2.12 Å (Se–O–Sc 117°) and 2 Rb at 3.00 Å. O2 has 1 Se at 1.72 Å, 1 Sc at 2.09 Å (Se–O–Sc 171°) and 1 Rb at 3.07 Å. The shortest Rb–Sc distance is 3.74 Å.", "Formation energy: −1.850 eV per atom, from bcc Rb (space group Im-3m), hcp Sc (space group P6_3/mmc), trigonal Se (space group P3_121) and O₂ molecules.", "Magnetism: no moments survive from a start with parallel spins.", "Band gap (rev-vdW-DF2): 4.13 eV, indirect, from a point near k = (0.12, 0, 0) to Γ. At their nearest, the two edges' k-points lie 0.16 Å⁻¹ apart. The least direct gap is 4.14 eV, at Γ. Here k is in the reciprocal axes of the conventional cell."]}, "run_times": {"this_calculation": ["VASP, rev-vdW-DF2 single point, 2 runs (20 atoms): 77 s (32 k-points, spin-polarised, light settings) and 95 s (81 k-points) on 32 vCPUs.", "The learned potential PET-OMat, finite-difference Hessian to precondition DFT's relaxation (20 atoms): 10 s on 4 vCPUs (AMD EPYC).", "VASP, rev-vdW-DF2 relaxation (20 atoms, 32 k-points, 4 steps): 3.8 min on 32 vCPUs (AMD EPYC).", "VASP, rev-vdW-DF2 single point with band energies (20 atoms, 32 k-points, bands at 56 k-points): 4.2 min on 32 vCPUs (AMD EPYC).", "Together these used 5.8 vCPU-hours."]}}